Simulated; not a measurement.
{"formula": "Ti5NbCo6", "space_group": "Immm", "property": "magnetic ordering temperature, exchange couplings and magnons", "method": {"name": "r²SCAN linear response, with a classical Monte Carlo", "program": "The DFT code and UppASD 6.0.2"}, "notes": ["The spins are turned slightly, with all the electrons free to relax, and the energy is mapped on E = −Σ J e·e over pairs of unit vectors, so a positive J favours parallel spins.", "The Curie–Weiss temperature is much rougher than an ordering temperature, and can have the wrong sign where couplings compete.", "A coupling's neighbours are the number of such pairs that an atom of its first site has, on average.", "An element's sites are numbered as they come in the structure.", "The remaining notes are on the crystal's structure and ground state.", "r²SCAN puts the magnetic metals Cr, Fe and Co too low in energy beside many of their compounds, so one that has been made can seem unstable, most of all where that element is among its competing phases.", "r²SCAN can give a metal moments that are too large, or that the real one lacks, and can choose the wrong order."], "caution": "Some of these results are doubtful; see the notes after them.", "values": {"curie_temperature_K": 534, "mean_field_temperature_K": 663, "curie_weiss_temperature_K": 653, "model_keeps_the_order": true, "magnon_bandwidth_meV": 544, "spin_wave_stiffness_meV_Å2": 712, "exchange_stiffness_pJ_per_m": 12, "mean_spins_with_what_they_induce_μB": {"Co1": 1.23, "Co2": 1.04}, "chief_couplings": [{"pair": "Co1–Co1", "distance_Å": 2.92, "neighbours": 1, "J_meV": 24.2}, {"pair": "Co1–Co1", "distance_Å": 3.1, "neighbours": 1, "J_meV": 15.0}, {"pair": "Co2–Co2", "distance_Å": 2.97, "neighbours": 3, "J_meV": 25.8}, {"pair": "Co2–Co2", "distance_Å": 3.05, "neighbours": 1, "J_meV": 21.3}, {"pair": "Co2–Co2", "distance_Å": 6.03, "neighbours": 2, "J_meV": 4.5}, {"pair": "Co2–Co2", "distance_Å": 6.03, "neighbours": 2, "J_meV": 2.9}, {"pair": "Co1–Co2", "distance_Å": 3.02, "neighbours": 4, "J_meV": 19.7}, {"pair": "Co1–Co2", "distance_Å": 4.31, "neighbours": 4, "J_meV": 3.6}]}, "structure": {"cell": {"a": 4.242, "b": 6.022, "c": 12.732}, "sites": [["Ti", "2a", 0, 0, 0], ["Ti", "4i", 0, 0, 0.3337], ["Ti", "4j", 0.5, 0, 0.1673], ["Nb", "2d", 0.5, 0, 0.5], ["Co", "4h", 0, 0.2575, 0.5], ["Co", "8l", 0, 0.2467, 0.1686]], "relaxed_in": "r²SCAN", "starting_structure": "a calculated one from the Alexandria database"}, "ground_state": {"method": "r²SCAN", "program": "dft", "energy_above_hull_meV_per_atom": 11, "magnetic_order": "ferromagnetic"}, "notes_on_the_results": {"notes": ["In this calculation it is a metal. The moments on Ti1 (0.30 μB), Ti2 (0.24 μB), Ti3 (0.38 μB) and Nb (0.16 μB) count as induced, and not as spins. Induced moments are by Hirshfeld's partitioning.", "All of one atom's couplings add up to: Co1 +161, Co2 +176 meV. The model fades them out between 12 and 24 Å, and each sum is of the faded ones, though the chief couplings are given whole.", "In the model this order is stable against every small turn, so no spiral, canting or other order lies lower.", "Pairs with the small moments of Co2 carry 89% of the couplings. Such moments change their size as they turn, which the model leaves out, so the temperatures are rough.", "The magnons are from linear spin-wave theory without anisotropy. The higher magnons would be broadened by the electrons' spin flips.", "The response is on a k-mesh of 576 points, with a smearing of 0.1 eV.", "A metal's distant couplings converge slowly. In our test on 142 metals of up to 16 atoms, by the force theorem, a k-mesh 1.5 times as fine, with the couplings faded out by 36 Å, changed the mean-field temperature by a median 1%. It changed those stiffnesses and magnon speeds that we would give as values by a median 3%, and one in ten by over 14%, and it reversed the order's stability against small turns in 9 of the metals."]}, "run_times": {"this_property": ["r²SCAN single point (12 atoms, 120 k-points, spin-polarised, light settings): 16 s on 4 vCPUs (Intel Xeon).", "r²SCAN single point with exchange couplings (12 atoms, 576 k-points, spin-polarised): 15 min on 16 vCPUs (Intel Xeon).", "UppASD, classical Heisenberg Monte Carlo temperature scan with the model's ground state and spin waves (6 spins and 6,314 couplings per cell, supercells of some thousands of spins): 6.6 min on 4 vCPUs (AMD EPYC).", "Together these used 4.5 vCPU-hours."]}}